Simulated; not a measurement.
{"formula": "LaYAl2", "space_group": "Imm2", "property": "electric field gradients and quadrupole couplings", "method": {"name": "r²SCAN", "program": "dft", "known_error": "In our tests on 74 crystals, 83 quadrupole couplings of various elements lay typically 10% from the measured ones, and within 25% four times in five, though small ones can be far off."}, "notes": ["The gradients are for atoms at rest. Vzz is the tensor's principal value of largest size. A coupling is the size of eQVzz/h, for the isotope's tabulated quadrupole moment Q (Stone, IAEA, INDC(NDS)-0833, 2021). A site's number counts its element's sites in the structure's order."], "caution": "Some of these results are doubtful; see the notes after them.", "values": {"sites": {"La": {"Vzz_1e21_V_per_m2": -10.0, "asymmetry": 0.74, "isotope": "139La", "quadrupole_coupling_size_MHz": 49.9, "highest_NQR_line_MHz": 10.1}, "Y": {"Vzz_1e21_V_per_m2": 6.37, "asymmetry": 0.67}, "Al1": {"Vzz_1e21_V_per_m2": -1.61, "asymmetry": 0.56, "Vzz_axis": "along b", "isotope": "27Al", "quadrupole_coupling_size_MHz": 5.71, "highest_NQR_line_MHz": 1.62}, "Al2": {"Vzz_1e21_V_per_m2": -1.32, "asymmetry": 0.22, "Vzz_axis": "along b", "isotope": "27Al", "quadrupole_coupling_size_MHz": 4.69, "highest_NQR_line_MHz": 1.39}}}, "structure": {"cell": {"a": 3.999, "b": 4.886, "c": 10.517}, "sites": [["La", "2a", 0, 0, 0], ["Y", "2b", 0, 0.5, 0.2284], ["Al", "2a", 0, 0, 0.4386], ["Al", "2b", 0, 0.5, 0.7736]], "relaxed_in": "r²SCAN", "starting_structure": "a calculated one from the Alexandria database"}, "ground_state": {"method": "r²SCAN", "program": "dft", "energy_above_hull_meV_per_atom": 83, "magnetic_order": "none"}, "notes_on_the_results": {"notes": ["By Löwdin's projections, Al1's p orbital along the axis of Vzz holds 0.82 electrons, and the two across it 0.73 each on average; Al2's p orbital along the axis of Vzz holds 0.88 electrons, and the two across it 0.74 each on average. These counts move charge from anions to cations, so they compare only between sites with like neighbours, and to about 0.03 electron. In our tests an imbalance of under 0.2 electron followed the gradient poorly.", "At La and Y, a coarser mesh of k-points may change the gradient by up to a quarter, or by 0.04 × 10²¹ V/m² where it is small.", "The remaining notes are on the crystal's structure and ground state.", "Another structure of this formula, one built by analogy in space group Fm-3m, lies 14 meV per atom below the crystal."]}, "run_times": {"this_property": ["r²SCAN single point with electric field gradients, 2 runs (4 atoms): 23 s (3,840 k-points) and 40 s (10,240 k-points) on 16 vCPUs (Intel Xeon).", "r²SCAN single point (4 atoms, 2,352 k-points): 58 s on 4 vCPUs (Intel Xeon).", "Together these used 21 vCPU-minutes."]}}